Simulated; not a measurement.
{"material": "amorphous Si₄₃Al₃₄Zr₂₃ oxynitride with 11% N", "family": "silicate glasses and oxynitrides", "design": {"base": "Si", "second": "Al", "second_percent": 34, "third": "Zr", "third_percent": 23, "fourth": null, "fourth_percent": 0, "nitrogen": 11}, "nominal_atomic_percent": {"Al": 12.43, "N": 6.98, "O": 56.45, "Si": 15.72, "Zr": 8.41}, "method": "One cell of this glass, which learned potentials quenched from the melt and DFT then relaxed. One cell's values scatter about the glass's. Springs kept the hot anions from pairing. So fast a quench leaves more disorder than a real glass has, and the composition may really crystallise or unmix. VASP then calculated the cells in r²SCAN+rVV10 at one k-point, without spin. A cell counts as relaxed if no force is over 0.15 eV/Å. A learned potential proposes how the ions follow a strain or a field, and directions in which it slides are pinned. That can leave one cell's modulus a fifth too high. The moduli are Voigt's averages, an upper bound. Neighbours are counted within 1.32 times the cation's usual distance to its three nearest anions, and their means are over the cations. The mean bond length averages each kind of bond's median. The formation energy is from the elements' crystals and molecules, whose runs had their own cutoff and k-meshes, with no correction. The electrons' responses are plain r²SCAN's. The spectrum is of independent electrons on a finer mesh, with the empty bands raised by HSE06's shift. Tauc's line is fitted where α is 30,000 to 200,000 per cm, and no gap is given where it ends well below the cells' lowest transitions. The index is at 633 nm, from ε∞ in a finite field, with that spectrum's dispersion.", "check_against_measurements": {"summary": "Against measurements on dense films and bulk glasses of oxides and oxynitrides, this method's mean error, and its root-mean-square error in a change, were: density 1% low and 5% (45 cases); Young's modulus 18% low and 21% (29 cases); index 1% high and 3% (34 cases); dielectric constant κ 3% low and 37% (76 cases); Tauc gap 13% low and 23% (31 cases, and 1 with no value). Over amorphous materials of all sorts, they were 1% high and 2% for 50 bond lengths, and 1% high and 13% for 53 coordination numbers. No formation energy or thermal conductivity was compared.", "properties": {"density": {"bar": "met", "least_change_taken_as_resolved": "12%"}, "Young's modulus": {"bar": "missed, with an error in a change of 21% (23% among films), against a bar of 11% and 64% for predicting no change", "least_change_taken_as_resolved": "26%"}, "refractive index": {"bar": "missed, with an error in a change of 4.1% among films, against a bar of 3.5% and 19% for predicting no change", "least_change_taken_as_resolved": "7%"}, "dielectric constant κ": {"bar": "missed, with an error in a change of 37% (45% among films), against a bar of 15% and 90% for predicting no change", "least_change_taken_as_resolved": "45%"}, "Tauc gap": {"bar": "missed, with an error in a change of 23%, against a bar of 9% and 39% for predicting no change", "least_change_taken_as_resolved": "26%"}, "mean bond length": {"bar": "missed, with an error in a change of 2.7% among films, against a bar of 2% and 22% for predicting no change", "least_change_taken_as_resolved": "4%"}, "mean coordination number": {"bar": "missed, with an error in a change of 13% (15% among films), against a bar of 10% and 69% for predicting no change", "least_change_taken_as_resolved": "17%"}}}, "atoms_in_the_cell": {"Al": 13, "N": 7, "O": 57, "Si": 16, "Zr": 8}, "density_g_per_cm3": 3.403, "youngs_modulus_gpa": 115.166, "mean_coordination": 4.459, "mean_bond_length_angstrom": 1.819, "formation_energy_ev_per_atom": -2.93, "static_dielectric_constant": 8.799, "refractive_index": 1.78, "tauc_gap_ev": 5.023, "bulk_modulus_gpa": 83.948, "shear_modulus_gpa": 45.293, "electronic_dielectric_constant": 3.096, "hse06_gap_between_levels_at_gamma_ev": 4.58, "failures": [], "structure_from_the_learned_potential": {"cubic_cell_side_angstrom": 10.752, "positions_angstrom": {"Al": [[5.765, 5.331, 4.799], [2.198, 1.437, 7.22], [3.608, 5.668, 9.355], [9.856, 5.409, 9.907], [9.132, 10.519, 3.311], [10.147, 7.975, 4.657], [3.475, 5.516, 6.017], [8.28, 4.646, 3.586], [8.367, 10.187, 8.861], [7.17, 2.276, 4.469], [9.729, 2.355, 8.143], [7.209, 9.234, 1.091], [6.217, 5.837, 7.645]], "N": [[0.009, 0.883, 3.719], [3.43, 9.241, 7.309], [8.903, 1.181, 9.435], [7.917, 9.992, 7.123], [0.807, 9.115, 4.925], [0.86, 2.595, 7.843], [6.875, 3.198, 10.644]], "O": [[5.677, 9.556, 4.962], [6.775, 4.029, 4.32], [10.211, 0.245, 6.353], [2.722, 9.351, 1.381], [3.457, 6.48, 7.816], [7.863, 5.603, 7.285], [4.147, 6.929, 2.621], [8.666, 7.978, 1.376], [6.683, 6.799, 4.839], [10.519, 6.821, 9.045], [3.592, 6.807, 10.601], [10.528, 7.209, 3.127], [10.324, 4.88, 7.125], [3.702, 7.327, 5.611], [6.966, 9.772, 9.997], [6.116, 2.991, 7.98], [5.445, 0.838, 0.165], [4.244, 9.562, 9.793], [8.116, 0.659, 4.674], [3.754, 1.315, 2.144], [0.245, 3.011, 5.339], [4.585, 4.324, 1.879], [3.751, 2.199, 7.132], [1.954, 0.481, 5.8], [0.331, 3.544, 2.806], [0.44, 7.794, 0.555], [9.423, 7.388, 6.16], [5.904, 1.666, 5.662], [6.417, 7.531, 0.778], [9.228, 5.289, 4.843], [2.118, 5.326, 2.344], [9.333, 3.694, 9.355], [5.703, 9.578, 2.015], [8.584, 2.079, 6.814], [5.522, 0.518, 8.202], [8.228, 10.589, 1.745], [1.589, 8.864, 9.243], [10.51, 9.711, 2.097], [8.274, 5.989, 10.377], [2.465, 0.573, 8.771], [9.291, 2.306, 0.94], [4.036, 5.058, 4.292], [3.296, 10.278, 3.788], [0.036, 5.029, 0.591], [4.344, 3.006, 10.07], [2.345, 4.515, 9.229], [2.057, 4.644, 6.232], [5.422, 5.175, 9.143], [8.816, 2.902, 3.716], [9.781, 9.411, 9.736], [1.083, 0.816, 0.425], [8.742, 9.021, 4.225], [6.273, 1.754, 2.975], [7.819, 5.552, 2.204], [1.927, 3.203, 0.858], [5.811, 7.608, 7.411], [5.167, 5.103, 6.442]], "Si": [[10.296, 8.098, 1.837], [8.438, 2.661, 10.361], [0.747, 3.864, 6.635], [1.051, 4.346, 1.604], [5.764, 3.565, 9.446], [8.591, 0.534, 6.285], [0.198, 8.183, 9.747], [2.872, 9.745, 8.822], [5.319, 1.813, 7.167], [7.737, 6.574, 0.988], [4.203, 7.768, 7.168], [0.509, 0.028, 5.16], [9.172, 5.78, 6.366], [3.684, 5.381, 2.707], [10.423, 2.594, 3.899], [5.537, 10.627, 9.684]], "Zr": [[4.274, 8.1, 1.069], [2.298, 2.707, 9.794], [5.211, 0.058, 3.483], [9.901, 0.453, 0.475], [2.063, 0.215, 2.106], [2.77, 9.162, 5.296], [7.215, 8.527, 5.647], [5.277, 2.51, 1.334]]}}, "structure_relaxed_by_dft": {"cubic_cell_side_angstrom": 10.742, "positions_angstrom": {"Al": [[5.754, 5.322, 4.795], [2.205, 1.435, 7.216], [3.589, 5.658, 9.362], [9.85, 5.4, 9.88], [9.121, 10.505, 3.307], [10.145, 7.953, 4.65], [3.473, 5.509, 6.027], [8.27, 4.642, 3.582], [8.358, 10.164, 8.844], [7.166, 2.273, 4.46], [9.714, 2.357, 8.127], [7.204, 9.227, 1.086], [6.21, 5.832, 7.653]], "N": [[0.011, 0.886, 3.715], [3.432, 9.237, 7.305], [8.883, 1.176, 9.409], [7.888, 9.978, 7.109], [0.817, 9.104, 4.903], [0.859, 2.58, 7.842], [6.873, 3.212, 10.641]], "O": [[5.65, 9.532, 4.958], [6.761, 4.023, 4.309], [10.186, 0.225, 6.335], [2.725, 9.367, 1.377], [3.461, 6.467, 7.817], [7.855, 5.599, 7.29], [4.128, 6.949, 2.634], [8.662, 7.974, 1.366], [6.674, 6.786, 4.828], [10.523, 6.807, 9.017], [3.588, 6.81, 10.597], [10.517, 7.187, 3.118], [10.304, 4.856, 7.13], [3.694, 7.319, 5.614], [6.966, 9.747, 9.983], [6.114, 2.995, 7.973], [5.476, 0.839, 0.174], [4.249, 9.555, 9.795], [8.096, 0.646, 4.656], [3.756, 1.334, 2.125], [0.256, 2.998, 5.34], [4.58, 4.351, 1.867], [3.753, 2.2, 7.104], [1.947, 0.467, 5.81], [0.307, 3.568, 2.816], [0.442, 7.779, 0.547], [9.433, 7.375, 6.163], [5.913, 1.651, 5.655], [6.408, 7.524, 0.782], [9.217, 5.281, 4.843], [2.102, 5.336, 2.352], [9.327, 3.687, 9.347], [5.704, 9.58, 2.015], [8.572, 2.078, 6.792], [5.516, 0.52, 8.194], [8.227, 10.571, 1.741], [1.596, 8.866, 9.242], [10.511, 9.698, 2.097], [8.272, 5.995, 10.346], [2.48, 0.582, 8.774], [9.291, 2.281, 0.933], [4.024, 5.059, 4.293], [3.29, 10.31, 3.788], [0.031, 5.02, 0.579], [4.334, 2.989, 10.057], [2.322, 4.508, 9.238], [2.044, 4.652, 6.227], [5.401, 5.171, 9.142], [8.803, 2.897, 3.724], [9.777, 9.397, 9.714], [1.077, 0.823, 0.409], [8.742, 9.005, 4.222], [6.276, 1.757, 2.966], [7.818, 5.542, 2.193], [1.927, 3.19, 0.89], [5.813, 7.599, 7.409], [5.167, 5.101, 6.44]], "Si": [[10.293, 8.087, 1.831], [8.425, 2.655, 10.348], [0.749, 3.852, 6.64], [1.042, 4.349, 1.608], [5.758, 3.563, 9.444], [8.565, 0.526, 6.273], [0.207, 8.17, 9.728], [2.881, 9.739, 8.819], [5.322, 1.815, 7.158], [7.732, 6.568, 0.977], [4.201, 7.764, 7.175], [0.508, 0.021, 5.154], [9.164, 5.77, 6.369], [3.672, 5.394, 2.707], [10.412, 2.593, 3.901], [5.545, 10.62, 9.678]], "Zr": [[4.272, 8.109, 1.072], [2.282, 2.692, 9.802], [5.215, 0.067, 3.489], [9.887, 0.434, 0.459], [2.059, 0.239, 2.107], [2.78, 9.149, 5.277], [7.204, 8.515, 5.64], [5.268, 2.52, 1.341]]}}, "run_times": ["melt and quench on the learned potential PET-MAD-S 1.6 (with VASP's single points, to correct its pressure), 6 runs (98 to 104 atoms): 8,809 to 10,772 s each on 4 vCPUs (AMD EPYC).", "r²SCAN+rVV10 relaxation in VASP, 6 runs (98 to 104 atoms): 280 to 660 s each on 16 vCPUs (AMD EPYC, Intel Xeon).", "r²SCAN response to a field in VASP, 4 runs (99 to 104 atoms): 673 to 2,605 s each on 16 vCPUs (AMD EPYC, Intel Xeon).", "r²SCAN+rVV10 force constants in VASP, 4 runs (99 to 104 atoms): 432 to 599 s each on 16 vCPUs (AMD EPYC).", "r²SCAN+rVV10 elastic constants in VASP, 6 runs (98 to 104 atoms): 692 to 1,180 s each on 16 vCPUs (AMD EPYC).", "HSE06 levels in VASP, 4 runs (99 to 104 atoms): 117 to 202 s each on 16 vCPUs (AMD EPYC, Intel Xeon).", "r²SCAN optical spectrum in VASP, 4 runs (99 to 104 atoms): 484 to 988 s each on 16 vCPUs (AMD EPYC, Intel Xeon)."]}